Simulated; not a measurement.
{"formula": "V3GeC2", "space_group": "P6_3/mmc", "property": "Bader charges", "method": {"name": "r²SCAN, with Bader's analysis of the density", "program": "our DFT code", "known_error": "In our tests on over 100 crystals, our DFT code's and VASP's mean charges of an element differed by 0.01 e in the median, and by about 0.3 e at most, in perchlorates, where our DFT code's match a calculation with all the electrons."}, "notes": ["Sites are numbered by element in the order of the structure's list, and are given only where an element's atoms differ by 0.05 e or more.", "A Bader charge is not an oxidation state: in a salt it's usually smaller, and in an alloy it also counts how the atoms share the space.", "Our own script averages the atoms' charges, and gives any maximum of the density on a bond between two like atoms of a non-metal or metalloid to those atoms.", "Electrons between the atoms, as in an electride, count as an atom's unless the density has a maximum there."], "caution": "The crystal's structure or ground state is in some doubt; see the notes after the results.", "structure": {"cell": {"a": 2.96, "c": 17.144}, "sites": [["V", "2a", 0, 0, 0], ["V", "4f", "1/3", "2/3", 0.1324], ["Ge", "2b", 0, 0, 0.25], ["C", "4f", "1/3", "2/3", 0.5712]], "relaxed_in": "r²SCAN", "starting_structure": "a calculated one, made by putting other elements into a structure from the Materials Project or the Crystallography Open Database and relaxing it with the learned potential PET-OMat"}, "values": {"mean_charges_e": {"V": 1.38, "Ge": -0.75, "C": -1.7}, "charges_of_unlike_sites_e": {"V1": 1.56, "V2": 1.29}, "mean_basin_volumes_Å3": {"V": 8.5, "Ge": 18.3, "C": 10.7}}, "ground_state": {"method": "r²SCAN", "program": "our DFT code", "energy_above_hull_meV_per_atom": 33, "magnetic_order": "antiferromagnetic"}, "notes_on_the_results": {"notes": ["The remaining notes are on the crystal's structure and ground state.", "DFT often gives a metal weak moments that the real one lacks, so this one's may not be real."]}, "run_times": {"this_property": ["Our DFT code, r²SCAN single point with Bader charges (24 atoms, 450 k-points, spin-polarised): 63 s on 16 vCPUs (AMD EPYC)."]}}